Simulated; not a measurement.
{"material": "amorphous Ge₂₀Si₁₂As₅Se₆₃", "nominal_atomic_percent": {"As": 5.0, "Ge": 20.0, "Se": 63.0, "Si": 12.0}, "how_its_cells_were_made": "A learned potential (a NEP) cooled 6 melts of about 100 atoms (starting temperature 1200 K) at 0.7 K/ps, under 0.3 GPa, and another, PET-MAD, annealed them. VASP, in r²SCAN+rVV10 without spin, then relaxed each glass's atoms and volume at 0 K. The melts were cooled under a load, which was chosen to bring six trial glasses near their measured densities. So fast a quench leaves more disorder than a real glass has, and the composition may really crystallise or unmix.", "cell": "Number 6 of 6. One cell's values scatter about the glass's.", "atoms_in_the_cell": {"As": 6, "Ge": 20, "Se": 64, "Si": 12}, "structure": {"method": "A learned potential's quench, last relaxed in r²SCAN+rVV10 by our DFT code.", "cubic_cell_side_angstrom": 14.596, "positions_angstrom": {"As": [[13.8, 2.48, 11.13], [6.74, 4.26, 9.46], [9.75, 8.73, 4.36], [3.43, 10.61, 1.92], [5.68, 12.64, 3.81], [14.38, 3.55, 13.28]], "Ge": [[2.28, 3.2, 3.29], [9.86, 9.0, 0.33], [2.32, 11.22, 9.26], [4.8, 5.57, 6.61], [8.25, 0.74, 9.83], [0.21, 6.05, 3.58], [7.59, 0.38, 2.05], [5.52, 5.23, 12.77], [1.29, 2.74, 9.83], [9.24, 10.24, 11.73], [11.17, 11.76, 0.06], [2.42, 9.87, 6.39], [6.17, 12.45, 9.39], [12.93, 13.65, 9.3], [4.69, 2.46, 1.57], [1.28, 4.46, 6.68], [12.77, 11.95, 11.29], [10.3, 3.53, 10.82], [2.38, 8.97, 3.41], [12.58, 14.41, 4.91]], "Se": [[3.99, 8.57, 5.11], [9.56, 6.72, 5.6], [7.82, 13.19, 10.93], [0.65, 9.93, 4.72], [5.96, 3.44, 7.42], [7.03, 11.85, 7.25], [11.75, 9.35, 7.13], [6.82, 2.55, 2.6], [12.48, 2.32, 14.13], [12.28, 6.09, 14.49], [11.86, 12.12, 4.8], [3.13, 11.98, 7.05], [12.31, 13.16, 1.59], [1.29, 11.22, 1.05], [10.68, 12.4, 8.53], [5.86, 6.78, 0.25], [11.01, 12.98, 12.64], [5.74, 7.32, 11.29], [4.92, 10.49, 10.01], [10.49, 1.16, 10.55], [6.39, 7.28, 7.67], [1.55, 7.21, 2.03], [2.82, 3.02, 5.6], [10.24, 4.08, 1.92], [3.72, 4.57, 1.99], [12.5, 4.44, 10.62], [3.04, 1.07, 2.59], [0.91, 6.61, 5.78], [3.07, 1.69, 11.01], [8.92, 13.8, 3.66], [2.97, 5.03, 12.73], [12.13, 9.57, 14.56], [11.78, 1.42, 3.36], [5.78, 13.57, 1.53], [14.23, 12.21, 7.75], [8.66, 9.29, 9.45], [0.32, 0.24, 4.96], [7.48, 9.29, 4.62], [9.37, 7.44, 2.11], [6.11, 5.72, 4.42], [9.3, 4.06, 12.96], [5.02, 1.97, 13.87], [13.69, 3.58, 6.75], [8.93, 7.92, 12.97], [3.32, 12.25, 3.67], [14.3, 12.25, 13.13], [6.84, 2.3, 10.88], [8.33, 0.74, 7.45], [4.94, 14.35, 8.74], [1.85, 8.92, 8.45], [9.01, 11.12, 0.9], [9.18, 4.62, 9.07], [9.35, 0.59, 0.42], [2.08, 4.79, 8.88], [6.25, 10.39, 13.52], [12.02, 0.7, 7.06], [1.31, 1.99, 14.27], [12.52, 6.84, 3.7], [0.01, 3.79, 2.93], [1.17, 0.83, 8.36], [2.56, 9.35, 12.57], [3.51, 12.71, 12.87], [5.51, 0.11, 5.07], [11.76, 9.62, 11.01]], "Si": [[12.23, 11.58, 6.97], [3.05, 2.8, 13.0], [10.57, 14.47, 2.21], [6.46, 14.06, 7.04], [14.22, 1.4, 6.82], [6.53, 8.11, 13.21], [11.08, 4.1, 14.36], [7.27, 7.18, 5.63], [1.76, 11.32, 13.43], [11.32, 6.08, 1.94], [10.69, 10.08, 9.02], [4.38, 10.7, 12.25]]}}, "density": {"method": "The volume that VASP's r²SCAN+rVV10 gave after the learned potential's quench.", "known_error": "It was about 4% under the measured density in 32 chalcogenide glasses and films.", "g_per_cm3": 3.89}, "thermal_conductivity": {"method": "Calculated by the harmonic theory of Allen and Feldman, in r²SCAN+rVV10 without spin, by our plane-wave PAW DFT code. That relaxed the cell's atoms again at its volume, to 0.003 eV/Å, and found its force constants by perturbation theory, at 300 eV and Γ. They were interpolated to 4×4×4 wavevectors, with the long-ranged forces of the Born charges. A mode's diffusivity sums its couplings to the others by the heat flux, and we gave that sum's delta function a Gaussian's standard deviation of 0.44 meV, which is four spacings of the lower half of the modes. The modes have Bose–Einstein statistics, and the structure is frozen at every temperature. Anharmonicity, the long free paths of sound waves, any electrons' heat and a film's interfaces are left out.", "known_error": "It usually reads low, and it failed its check on changes. For about 35 chalcogenide glasses and films at room temperature, it gave a median of about 0.75 of the measured value, and 0.6 to 1.15 for eight in ten. Most bulk selenides read about 0.7, as did Ge₂Sb₂Te₅, the best-measured film, while one laboratory's films and two Te-rich glasses mostly read high. It followed the changes among bulk Ge–Ga–Se glasses, but among like tellurides it did worse than assuming none. Other temperatures are unchecked, and many such glasses soften or crystallise below 600 K.", "at_300_k_w_per_m_k": 0.143, "along_x_y_and_z_at_300_k_w_per_m_k": [0.151, 0.113, 0.166], "by_temperature_w_per_m_k": {"100 K": 0.127, "150 K": 0.136, "200 K": 0.14, "250 K": 0.142, "300 K": 0.143, "400 K": 0.145, "500 K": 0.145, "600 K": 0.146}}, "dielectric_response": {"method": "Perturbation theory in r²SCAN+rVV10 by our DFT code, on one shifted k-point, with the ions' part from the harmonic modes at Γ. One soft mode can dominate that part in a cell.", "known_error": "These weren't checked against measurements, and defect levels in a quenched cell's gap can inflate them. In 99 chalcogenide cells the electronic constant was a median 6% above that of a method in VASP, and the static one 9%.", "electronic_dielectric_constant": 6.05, "static_dielectric_constant": 8.72, "mean_born_charges_e": {"As": 1.26, "Ge": 2.28, "Se": -1.27, "Si": 2.35}}, "run_times": ["r²SCAN+rVV10 relaxation, perturbation theory with a field and Allen–Feldman sums in our DFT code (102 atoms): 1,080 s on 16 vCPUs (AMD EPYC)."]}